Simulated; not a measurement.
{"series": "Knocking atoms off Si(100)-(2×1), with one H on each dimer atom, then modified (H replaced by F: 2 in the cell, or 1.7 per nm²), along the normal", "what_changes": "the kicked atoms", "about": "These values are gathered from the members' own records, and the series may have further members that aren't given here. A pair of members is compared in the methods that have both. The methods disagree on it if two put it in opposite orders, each by more than any stated margin, and it's otherwise too close to tell if one is within that margin. Signs are counted likewise. A percentage is null where the mean size is within the margin. Agreement between methods doesn't show that they're right.", "quantities": [{"quantity": "the least kick that takes it off, in eV", "methods_and_checks": ["Molecular dynamics in r²SCAN in VASP, on few k-points, with each threshold found to within 3%. Where surfaces are compared, each has one site, chosen for its few bonds to the host, and beside a foreign atom if any is. It needn't be the easiest site. A group's atoms all get the same velocity, and the threshold for a recoil of just one of them could be quite different. A sample was searched again in other functionals. Three thresholds in r²SCAN were checked against electron-beam damage. A threshold's largest part is the energy to free an atom, which was checked by 24 elements' cohesive energies, without zero-point or spin–orbit terms. In r²SCAN those are a mean of 0.36 eV (6%) off, and the differences between elements 0.51 eV (25%), of which 94% have the right sign. The three thresholds meet the marks that were set beforehand, but those differences miss theirs, of 20%, so a comparison between elemental solids is rough."], "members": [{"member": "F from atom 53, with 1 bond to Si", "r²SCAN": 6.65}, {"member": "SiF from atom 51, with 3 bonds to Si", "note": "After a weaker kick it comes back while moving fast sideways, and might then bounce off.", "r²SCAN": 8.46}]}, {"quantity": "the frozen removal energy, in eV", "methods_and_checks": ["In VASP, on few k-points. The energy to take the kicked atoms far away with every atom frozen, theirs and the slab's, as single points on the r²SCAN structure. The slab and the free atoms are each neutral, and each the lowest that a few starting spins led to. The other methods start from r²SCAN's electronic states, and only rVV10 has long-range dispersion. Nothing relaxes, so it's more than a desorption energy. It can't be measured."], "members": [{"member": "F from atom 53, with 1 bond to Si", "r²SCAN": 5.82, "r²SCAN+rVV10": 5.85, "PBEsol": 6.18, "RPBE": 5.59, "HSE06": 5.71}, {"member": "SiF from atom 51, with 3 bonds to Si", "r²SCAN": 6.41, "r²SCAN+rVV10": 6.58, "PBEsol": 6.41, "RPBE": 5.69, "HSE06": 6.47}], "agreement": {"margin": 0.1, "all methods": {"on_each_member's_sign": {"agree": 2, "disagree": 0}, "on_each_pair's_order": {"agree": 0, "disagree": 0, "too_close_to_tell": 1}}, "r²SCAN+rVV10 against r²SCAN": {"on_each_member's_sign": {"agree": 2, "disagree": 0}, "on_each_pair's_order": {"agree": 1, "disagree": 0}, "mean_difference": 0.1, "mean_absolute_difference_as_percent_of_the_mean_size": 1.6, "mean_absolute_difference_in_changes_between_members_as_percent_of_their_mean_size": 23.7}, "PBEsol against r²SCAN": {"on_each_member's_sign": {"agree": 2, "disagree": 0}, "on_each_pair's_order": {"agree": 1, "disagree": 0}, "mean_difference": 0.18, "mean_absolute_difference_as_percent_of_the_mean_size": 2.9, "mean_absolute_difference_in_changes_between_members_as_percent_of_their_mean_size": 61.0}, "RPBE against r²SCAN": {"on_each_member's_sign": {"agree": 2, "disagree": 0}, "on_each_pair's_order": {"agree": 0, "disagree": 0, "too_close_to_tell": 1}, "mean_difference": -0.475, "mean_absolute_difference_as_percent_of_the_mean_size": 7.8, "mean_absolute_difference_in_changes_between_members_as_percent_of_their_mean_size": 83.1}, "HSE06 against r²SCAN": {"on_each_member's_sign": {"agree": 2, "disagree": 0}, "on_each_pair's_order": {"agree": 1, "disagree": 0}, "mean_difference": -0.025, "mean_absolute_difference_as_percent_of_the_mean_size": 1.4, "mean_absolute_difference_in_changes_between_members_as_percent_of_their_mean_size": 28.8}}}]}